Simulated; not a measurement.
{"property": "core-level binding energies and their shifts (XPS)", "surface": "bare Si₀.₅Ge₀.₅(100), with buckled dimers (p(2×2))", "species": "Hf(NMe2)4 (tetrakis(dimethylamido)hafnium), adsorbed whole. 2 of its N are each bonded to 1 Si of the surface; its Hf is bonded to 2 Ge of the surface. Within the slab 3 Ge–Ge and 2 Ge–Si bonds opened and 3 Ge–Si and 2 Ge–Ge bonds formed.", "structure_from": "r²SCAN+rVV10 in our DFT code relaxed it, after a search with a learned potential. It's the lowest structure found in which the adsorbate stays whole, and its reactions, which may lead lower, weren't searched for. In that functional it lies at -4.15 eV from the clean slab and the free adsorbate.", "series": ["Core levels after adsorption of compounds of Hf on bare Si₀.₅Ge₀.₅(100), with buckled dimers (p(2×2)), changing the ligands", "Core levels after adsorption of the compounds M(NMe2)4 on bare Si₀.₅Ge₀.₅(100), with buckled dimers (p(2×2)), changing the central atom M", "Core levels after adsorption of Hf(NMe2)4 on the bare (100) faces of group IV, changing the crystal", "Core levels after adsorption of Hf(NMe2)4 on Si₀.₅Ge₀.₅(100), changing how the surface is ended"], "slab": "The slab was cut from the bulk crystal, with 7 atomic layers and an H-capped back. The lowest 2 layers and their H are held. Here its cell has 28 Si, 28 Ge, 40 H, Hf, 8 C and 4 N in all, on 1.22 nm², which makes 0.82 of the added species per nm². The alloy is one random arrangement, with each layer half Ge and every dimer Si–Ge, whereas Ge gathers at a real face.", "definition": "A binding energy is the energy that takes one electron out of that atom's core shell, with the other electrons relaxed and the nuclei held, as in the main line of an X-ray photoelectron spectrum (XPS). It counts from the clean face's vacuum level, with the substrate's own lines held where they are on the clean face, as spectra are aligned in practice. A measured spectrum counts from the sample's Fermi level, and so lies several eV lower, so it's the distances between the lines here, the substrate's included, that compare with one. A shift is this line less the other, so that a positive one is a higher binding energy. Its initial-state part is the change in the depth of the shell's Kohn–Sham level without a hole, and its final-state part is the rest, which is negative where the hole is better screened. Satellites, multiplets and vibrations are left out.", "method": "Plane-wave PAW DFT in VASP 6.6.1, in r²SCAN, HSE06 and PBEsol, all on that one structure, with a cutoff of 450 eV, real-space projectors, Gaussian smearing of 0.05 eV, a shifted 2×2 mesh, and the Coulomb kernel cut off across the vacuum. The PAW files are Si_GW, Ge_d, H, Hf_sv_GW, C and N_GW. Each energy is the difference of two self-consistent total energies, with and without the hole (ΔSCF). The hole is spherical and has no spin, and the rest of the core is frozen. The runs have no spin. The electron leaves the slab. Our own classical correction turns the thin slab, with a hole in every cell, into a thick solid with one hole. It treats the hole as a charge in a layered dielectric (after Komsa and Pasquarello, Phys. Rev. Lett. 110, 095505, 2013), whose permittivity is the slab's own answer to a field in r²SCAN. With a hole the bands' fillings are held, with few or no empty bands, so VASP's warnings of too few bands and of their order are expected. The energy is minimised until a step gains under 3 meV, or for at most 16 steps (twice, if those still gain over 30), in PBEsol from the ground state's orbitals, and then in each other functional from the last one's. That aims at the state which grows out of the ground state, though where the hole pulls an empty level down, electrons can drift into it. Ge's 3d shell is in the valence, so a hole in its 3p shell stands in for one in 3d. HSE06 took one point of that mesh, plus r²SCAN's change from there to the whole mesh. Charges are Bader's, from critic2, and count the hole's own. They're only a rough guide to a shift, since a hole makes its atom's basin swell, and the border between two atoms of one element moves easily. So a species' gain of Bader electrons overstates what the hole draws from the slab, most of all where its atom is bonded to the surface. A bond here is a distance within about 0.4 Å of the sum of two covalent radii.", "scale": "The calculation gives only differences, so each functional is made to match one measured line of each element, which no shift depends on: Hf 4f7/2 at 14.2 eV from the Fermi level in hafnium (as given by the X-Ray Data Booklet), with HSE06 made to match r²SCAN on HfCl4 gas instead; N 1s at 405.52 eV in NH3 gas (as given by Jana and Herbert, 2023); C 1s at 290.84 eV in CH4 gas (as given by Wang and Chong, 2025); Si 2p3/2 at 107.1 eV in SiH4 gas (our estimate from the 107.3 eV that Ozaki et al., 2016 give for Si 2p, which we take for the doublet's centre); Ge 3d5/2 at 36.85 eV in GeH4 gas (our estimate from the unresolved doublet's 36.9 eV in Perry and Jolly, 1973, on a later calibration). ", "known_errors": "Our lab check was on bare and ended faces of Si, Ge, diamond and SiC, small organic molecules on Si and Ge, and bare III–V faces. r²SCAN missed 31 measured shifts between two lines of one element in one sample by 0.12 eV on average, or 25% of their mean size (HSE06 by 0.12 eV and PBEsol by 0.14 eV), and by 0.6 at most, and had the right sign in 24 of the 25 of 0.2 eV or more. It missed 6 distances between lines of unlike elements by 0.17 eV on average, or 0.06% (HSE06 by 0.16 eV and PBEsol by 0.24 eV), and by 0.3 at most. In a change of those from one species or surface to another it missed by 0.23 eV, or 25% of the changes' mean size. That met our own marks. It had no case like this one, with such a species on this sort of substrate, so these values' errors may be larger. A transition metal's own line in a compound is less sure: r²SCAN missed 6 measured shifts of Ti, Cr, Fe and Co between gases by 0.45 eV on average, or 18% (HSE06 by 0.30 eV). The scale of Hf is set in a metallic crystal, and carries over to other materials less well. On such scales r²SCAN's binding energies of gases were off from measurements by -0.1 to +0.1 eV for Sn, -1.2 to -0.3 eV for Ti, -1.1 to -0.3 eV for Cr, +0.3 to +0.4 eV for Fe and +0.2 to +0.9 eV for Co (at most 0.3%), and no other element was tested. A distance between such a line and another element's has that error too, and shifts between like compounds should be surer. On the molecules by which we chose the PAW files, r²SCAN's shifts differed on average from those of all-electron PySCF, whose whole core relaxes, by 0.04 eV for Hf (2%; 3 molecules; 0.25 eV in the final-state part alone), 0.04 eV for N (1%; 8 molecules; 0.02 eV in the final-state part alone), 0.05 eV for C (1%; 10 molecules; 0.03 eV in the final-state part alone), 0.18 eV for Si (7%; 6 molecules; 0.11 eV in the final-state part alone) and 0.04 eV for Ge (1%; 5 molecules; 0.10 eV in the final-state part alone). In tests on a few insulators and semiconductors, a line moved by 0.03 eV on average and 0.16 at most with the holes twice as far apart, at the same coverage (21 holes, in PBEsol); by 0.03 eV on average and 0.10 at most with a thicker slab (9 holes, in PBEsol); by 0.01 eV on average and 0.08 at most with a finer k-mesh (15 holes, in PBEsol); by 0.03 eV on average and 0.13 at most with a cutoff of 600 eV and exact projectors (9 holes, in r²SCAN). Between our thin slabs of one compound, the distance of the substrate's own lines from each other varies by up to about 0.4 eV (0.7 in SrTiO₃). No shift of a surface species from a free molecule was checked against measurements, and such a one also has the error of the face's vacuum level. The lines are for this coverage, and include the field of the species in the other cells. In three PBEsol tests outside metals, a quarter of the coverage moved a line by 0.14 to 0.37 eV, or 14 to 27% of the species' change to the vacuum level. A line also depends on its structure: bonds 0.02 Å shorter moved one molecule's Hf 4f by 0.22 eV.", "not_calculated": "The lines of 5 further sorts of atom in or beside the species.", "substrate": {"about": "Its own lines are of a hole on one atom near the clean slab's middle, which is only 4 Å under its outermost atoms, moved by their initial-state shifts to the mean of that element's atoms there.", "binding_energy_eV": {"Si 2p3/2": {"r²SCAN": 104.21, "HSE06": 104.23, "PBEsol": 104.29}, "Ge 3d5/2": {"r²SCAN": 33.92, "HSE06": 33.94, "PBEsol": 33.93}}, "standard_deviation_of_those_atoms'_levels_in_r²SCAN_eV": {"Si": 0.13, "Ge": 0.08}, "electronic_permittivity_in_the_slab's_middle_in_r²SCAN": 13.9, "change_of_the_vacuum_level_from_the_clean_face's_in_r²SCAN_eV": -1.31}, "lines": [{"line": "Hf 4f7/2", "atom": "Hf1", "which_is": "Hf in Hf(NMe2)4, bonded to 4 N, and to 2 Ge of the surface", "atoms_like_it_with_itself": 1, "bond_lengths_ang": {"N": [2.04, 2.05, 2.34, 2.36], "surface Ge": [2.98, 3.04]}, "height_over_the_clean_face's_outermost_heavy_atom_ang": 1.8, "doubt": "Its energy was slow to settle, probably as electrons drifted into a level that the hole pulls down. So every functional's value may include some or all of that transfer, and a measured line may be split, or lie higher. ", "binding_energy_eV": {"r²SCAN": 20.85, "HSE06": 20.81, "PBEsol": 20.43}, "shifts": [{"from": "free Hf(NMe2)4's Hf bonded to 4 N", "eV": {"r²SCAN": 0.65, "HSE06": 0.62, "PBEsol": 0.51}, "initial-state_part_in_r²SCAN_eV": 2.73, "final-state_part_in_r²SCAN_eV": -2.08}], "in_r²SCAN": {"bader_charge_without_and_with_the_hole_e": [2.25, 2.05], "species'_gain_of_bader_electrons_with_the_hole": 0.62, "correction_for_the_hole's_images_already_included_eV": 2.78}}, {"line": "N 1s", "atom": "N2", "which_is": "N in Hf(NMe2)4, bonded to 2 C and Hf, and to Si of the surface", "atoms_like_it_with_itself": 2, "bond_lengths_ang": {"C": [1.48, 1.48], "Hf": [2.36], "surface Si": [1.85]}, "height_over_the_clean_face's_outermost_heavy_atom_ang": 1.2, "binding_energy_eV": {"r²SCAN": 404.26, "HSE06": 404.29, "PBEsol": 404.28}, "shifts": [{"from": "free Hf(NMe2)4's N bonded to 2 C and Hf", "eV": {"r²SCAN": 1.3, "HSE06": 1.29, "PBEsol": 1.15}, "initial-state_part_in_r²SCAN_eV": 3.0, "final-state_part_in_r²SCAN_eV": -1.7}], "in_r²SCAN": {"bader_charge_without_and_with_the_hole_e": [-1.51, -1.34], "species'_gain_of_bader_electrons_with_the_hole": 0.23, "correction_for_the_hole's_images_already_included_eV": 2.73}}, {"line": "C 1s", "atom": "C3", "which_is": "C in Hf(NMe2)4, bonded to 3 H and N", "atoms_like_it_with_itself": 8, "bond_lengths_ang": {"H": [1.09, 1.1, 1.1], "N": [1.46]}, "height_over_the_clean_face's_outermost_heavy_atom_ang": 4.4, "binding_energy_eV": {"r²SCAN": 290.9, "HSE06": 290.85, "PBEsol": 290.8}, "shifts": [{"from": "free Hf(NMe2)4's C bonded to 3 H and N (the mean of 8 such atoms, at 290.92 eV in r²SCAN, which lie from 290.85 to 290.98)", "eV": {"r²SCAN": -0.02, "HSE06": -0.09, "PBEsol": -0.09}, "initial-state_part_in_r²SCAN_eV": 1.34, "final-state_part_in_r²SCAN_eV": -1.36}], "in_r²SCAN": {"bader_charge_without_and_with_the_hole_e": [0.39, -0.77], "species'_gain_of_bader_electrons_with_the_hole": 0.28, "range_of_the_like_atoms'_initial-state_shifts_from_this_one_eV": [-0.24, 0.46], "correction_for_the_hole's_images_already_included_eV": 3.24}}, {"line": "N 1s", "atom": "N4", "which_is": "N in Hf(NMe2)4, bonded to 2 C and Hf", "atoms_like_it_with_itself": 2, "bond_lengths_ang": {"C": [1.46, 1.46], "Hf": [2.05]}, "height_over_the_clean_face's_outermost_heavy_atom_ang": 3.3, "binding_energy_eV": {"r²SCAN": 402.98, "HSE06": 402.94, "PBEsol": 403.1}, "shifts": [{"from": "free Hf(NMe2)4's N bonded to 2 C and Hf", "eV": {"r²SCAN": 0.02, "HSE06": -0.06, "PBEsol": -0.03}, "initial-state_part_in_r²SCAN_eV": 1.59, "final-state_part_in_r²SCAN_eV": -1.57}], "in_r²SCAN": {"bader_charge_without_and_with_the_hole_e": [-1.26, -1.19], "species'_gain_of_bader_electrons_with_the_hole": 0.31, "correction_for_the_hole's_images_already_included_eV": 3.05}}, {"line": "Si 2p3/2", "atom": "Si5", "which_is": "surface Si bonded to Si and 2 Ge, and to N of the species", "atoms_like_it_with_itself": 1, "bond_lengths_ang": {"Si": [2.34], "Ge": [2.41, 2.46], "species N": [1.86]}, "height_over_the_clean_face's_outermost_heavy_atom_ang": -0.6, "binding_energy_eV": {"r²SCAN": 104.58, "HSE06": 104.62, "PBEsol": 104.61}, "shifts": [{"from": "the substrate's own line", "eV": {"r²SCAN": 0.37, "HSE06": 0.39, "PBEsol": 0.32}, "initial-state_part_in_r²SCAN_eV": 0.22, "final-state_part_in_r²SCAN_eV": 0.15}], "in_r²SCAN": {"bader_charge_without_and_with_the_hole_e": [0.61, -0.15], "correction_for_the_hole's_images_already_included_eV": 2.54}}, {"line": "Ge 3d5/2", "atom": "Ge6", "which_is": "surface Ge bonded to 3 Si, and to Hf of the species", "atoms_like_it_with_itself": 1, "bond_lengths_ang": {"Si": [2.42, 2.44, 2.45], "species Hf": [2.98]}, "height_over_the_clean_face's_outermost_heavy_atom_ang": -0.3, "binding_energy_eV": {"r²SCAN": 33.24, "HSE06": 33.29, "PBEsol": 33.32}, "shifts": [{"from": "the substrate's own line", "eV": {"r²SCAN": -0.68, "HSE06": -0.65, "PBEsol": -0.61}, "initial-state_part_in_r²SCAN_eV": -0.71, "final-state_part_in_r²SCAN_eV": 0.03}], "in_r²SCAN": {"bader_charge_without_and_with_the_hole_e": [-0.51, -0.97], "correction_for_the_hole's_images_already_included_eV": 2.54}}, {"line": "Si 2p3/2", "atom": "Si7", "which_is": "surface Si bonded to 2 Si and Ge, and to N of the species", "atoms_like_it_with_itself": 1, "bond_lengths_ang": {"Si": [2.35, 2.36], "Ge": [2.45], "species N": [1.85]}, "height_over_the_clean_face's_outermost_heavy_atom_ang": -0.6, "binding_energy_eV": {"r²SCAN": 104.67, "HSE06": 104.72, "PBEsol": 104.69}, "shifts": [{"from": "the substrate's own line", "eV": {"r²SCAN": 0.46, "HSE06": 0.5, "PBEsol": 0.39}, "initial-state_part_in_r²SCAN_eV": 0.28, "final-state_part_in_r²SCAN_eV": 0.18}], "in_r²SCAN": {"bader_charge_without_and_with_the_hole_e": [0.61, -0.33], "correction_for_the_hole's_images_already_included_eV": 2.54}}, {"line": "Ge 3d5/2", "atom": "Ge8", "which_is": "surface Ge bonded to 2 Si and Ge, and to Hf of the species", "atoms_like_it_with_itself": 1, "bond_lengths_ang": {"Si": [2.43, 2.46], "Ge": [2.48], "species Hf": [3.04]}, "height_over_the_clean_face's_outermost_heavy_atom_ang": -0.2, "binding_energy_eV": {"r²SCAN": 33.36, "HSE06": 33.42, "PBEsol": 33.43}, "shifts": [{"from": "the substrate's own line", "eV": {"r²SCAN": -0.56, "HSE06": -0.52, "PBEsol": -0.5}, "initial-state_part_in_r²SCAN_eV": -0.55, "final-state_part_in_r²SCAN_eV": -0.01}], "in_r²SCAN": {"bader_charge_without_and_with_the_hole_e": [-0.37, -0.76], "correction_for_the_hole's_images_already_included_eV": 2.53}}], "agreement_of_the_functionals": {"shifts_whose_sign_they_agree_on": 6, "shifts_whose_sign_they_disagree_on": 0, "other_shifts_within_0.1_eV_of_zero_in_one_or_more": 2, "their_mean_span": "0.09 eV, or 19% of the shifts' mean size"}, "clean_face's_top_atoms'_binding_energies_in_r²SCAN_eV": ["Ge bonded to Si and 2 Ge, 0.0 Å deep: 33.40", "Si bonded to 3 Ge, 0.9 Å deep: 104.36", "Ge bonded to 2 Si and Ge, 0.0 Å deep: 33.38", "Ge bonded to 3 Si, 0.1 Å deep: 33.32", "Si bonded to Si and 2 Ge, 0.9 Å deep: 104.31", "Si bonded to 2 Si and Ge, 0.9 Å deep: 104.28", "Ge bonded to Si and 3 Ge, 1.5 Å deep: 33.81", "Si bonded to Si and 3 Ge, 1.6 Å deep: 104.17"], "structure": {"about": "In Å, with z along the outward normal. The atoms with lines are numbered, and the rest of the species and the slab's nearest atoms follow.", "cell_ang": [[11.067, 0.0, 0.0], [0.0, 11.067, 0.0], [0.0, 0.0, 25.0]], "atoms": ["Hf1 0.00 0.00 0.00", "N2 -2.28 0.08 -0.62", "C3 1.10 -1.19 2.61", "N4 -0.34 1.35 1.50", "Si5 2.12 0.63 -2.37", "Ge6 -0.39 -2.09 -2.09", "Si7 -2.13 -0.39 -2.41", "Ge8 0.33 2.28 -1.98", "C -2.98 -0.97 0.15", "C -2.97 1.37 -0.40", "H -2.93 -0.75 1.22", "H -4.04 -1.01 -0.15", "H -2.54 -1.95 -0.03", "H -4.00 1.32 -0.78", "H -2.44 2.17 -0.91", "H -3.01 1.59 0.67", "C 0.01 -2.86 1.37", "N 0.33 -1.45 1.40", "H -0.53 -3.16 2.28", "H -0.61 -3.11 0.50", "H 0.92 -3.48 1.31", "H 2.03 -1.78 2.62", "H 0.53 -1.48 3.51", "H 1.36 -0.13 2.70", "C 2.97 1.05 0.23", "N 2.26 0.05 -0.61", "C 2.96 -1.24 -0.49", "H 2.53 2.04 0.10", "H 4.02 1.11 -0.05", "H 2.90 0.76 1.29", "H 2.42 -2.02 -1.02", "H 3.98 -1.16 -0.90", "H 3.03 -1.53 0.57", "C -0.05 2.77 1.54", "C -1.09 1.01 2.70", "H 0.55 3.08 0.69", "H -0.97 3.37 1.52", "H 0.49 3.03 2.47", "H -1.33 -0.05 2.74", "H -0.52 1.26 3.61", "H -2.03 1.58 2.75", "Si 1.26 -1.16 -3.60", "Si -1.29 1.47 -3.58", "Si -4.08 -1.25 -3.40", "Ge 4.10 1.65 -3.30", "Si -1.51 -3.86 -3.32", "Ge 1.29 4.17 -3.27", "Ge 5.15 3.41 -1.84", "Ge -2.74 -2.60 -4.94", "Si -0.01 0.17 -5.05", "Ge 2.77 2.94 -4.90", "Ge -4.79 -3.39 -2.58"]}, "run_times": ["the ground state of a slab in VASP, in PBEsol and then r²SCAN, with its answer to a field (109 atoms): 948 s on 16 vCPUs (AMD EPYC).", "the ground state of a slab in VASP, in PBEsol and then r²SCAN and then HSE06 (109 atoms): 1,590 s on 16 vCPUs (AMD EPYC).", "a core hole of a slab in VASP, in PBEsol and then r²SCAN, 8 runs (109 atoms): 569 to 798 s each on 16 vCPUs (AMD EPYC).", "a core hole of a slab in VASP, in PBEsol and then r²SCAN and then HSE06, 8 runs (109 atoms): 906 to 1,792 s each on 16 vCPUs (AMD EPYC)."]}